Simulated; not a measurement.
{"formula": "Li3Pb2US6", "space_group": "C2/m", "property": "magnetic ground state among collinear orders", "method": {"name": "r²SCAN", "program": "dft", "known_error": "On compounds of Ce, Yb and the actinides in our tests, it told rightly whether a magnet has a net moment or is an antiferromagnet in 29 of 41, and gave moments to 30 of 43 that have no magnetic order. Its competing phases and elements may have used any of our builds. Put on one zero, their energies agreed within 0.13 meV per atom in nine of ten, but about one magnetic run in fifty ended in another state."}, "notes": ["The moments are spins alone, and a site's is that within a sphere whose radius is about 0.4 of its atom's shortest bond.", "A label such as S1 counts that element's sites, in the structure's order.", "The values with spin–orbit coupling rest on a further run, with no atom moved and the spins started along c. All the others leave it out. A small change in an actinide's spin doesn't show that the coupling matters little.", "A partly filled 5f shell has several states in r²SCAN, and a calculation can end in one that is up to 0.1 eV per atom above the lowest, with another gap and another ranking of the magnetic orders.", "The moments on uranium are the spins alone, without the orbital moment, which opposes the spin and is usually as large or larger. The real moments on uranium, and their order, may be quite different, or they may vanish.", "r²SCAN puts the filled 5f levels of uranium too high and the empty ones too low, so the real gap may be much wider than r²SCAN's.", "With spin–orbit coupling a gap in r²SCAN is usually too narrow, so it needn't be nearer the real one than the gap without."], "caution": "Some of these results are doubtful; see the notes after them.", "values": {"magnetic_order": "antiferromagnetic", "kind_of_order_is_decided_in_this_method": true, "net_moment_μB_per_formula_unit": 0.0, "site_moments_μB": {"U": [1.21, -1.21], "S1": [0.04, -0.04], "S2": [0.05, -0.05]}, "with_spin_orbit": {"sizes_of_spin_moments_μB": {"U": 1.1}}, "without_it_on_the_same_k_points": {"sizes_of_spin_moments_μB": {"U": 1.21}}, "list_of_orders": [{"order": "the ground state's order (spins opposed in all of the U–U pairs at 6.53 Å, none at 6.98 Å and none at 7.19 Å)", "energy_meV_per_magnetic_atom": -1.2}, {"order": "spins opposed in all of the U–U pairs at 6.53 Å, none at 6.98 Å and all at 7.19 Å", "energy_meV_per_magnetic_atom": -0.8}, {"order": "spins opposed in none of the U–U pairs at 6.53 Å, all at 6.98 Å and half at 7.19 Å", "energy_meV_per_magnetic_atom": -0.7}, {"order": "spins opposed in none of the U–U pairs at 6.53 Å, none at 6.98 Å and all at 7.19 Å", "energy_meV_per_magnetic_atom": -0.3}, {"order": "parallel spins", "energy_meV_per_magnetic_atom": 0}]}, "structure": {"cell": {"a": 6.978, "b": 12.564, "c": 6.533, "beta": 109.21}, "sites": [["Li", "2a", 0, 0, 0], ["Li", "4g", 0, 0.369, 0], ["Pb", "4h", 0, 0.1728, 0.5], ["U", "2d", 0, 0.5, 0.5], ["S", "4i", 0.2645, 0, 0.7426], ["S", "8j", 0.2257, 0.353, 0.7563]], "relaxed_in": "r²SCAN", "starting_structure": "a calculated one from the Alexandria database"}, "ground_state": {"method": "r²SCAN", "program": "dft", "energy_above_hull_meV_per_atom": 12}, "notes_on_the_results": {"notes": ["By their coarse meshes of k-points, the list's energies can be several meV off.", "Spins are opposed in all of the U–U pairs at 6.53 Å and in none at 6.98 Å. The spins form alternating (001) layers, 6.2 Å apart. With its spins parallel, the net moment is 1.00 μB per formula unit, which counts the spin outside the spheres too.", "This is the lowest state found from seven collinear starts. The list's distances and energies, per U, are from rougher runs with fewer k-points, on the structure relaxed from parallel spins. With the full k-points, and relaxed only where that promised a gain, this state lies 1.1 meV per U below parallel spins. Relaxing this order promised next to no gain, so its structure is the one to which the parallel start relaxed. The list leaves out further states, from −0.3 up."]}}